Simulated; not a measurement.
{"formula": "Bi3O4Cl", "space_group": "C2/c", "property": "relaxed structure and ground state", "method": {"name": "PBE", "program": "VASP 6.6.1", "in_general": "The crystal is relaxed with density functional theory in VASP, a plane-wave PAW code, using PBE, a GGA functional, with spin. DFT starts from a learned potential's guess (PET-MAD or PET-OMat) where that lies near the starting structure, and from the starting structure too where the guess goes far. A few collinear magnetic orders are tried wherever a moment survives, and the relaxation keeps the starting symmetry unless such an order lowers it. All this is at 0 K, for perfectly ordered crystals, without zero-point energy, spin–orbit coupling, a Hubbard U or long-range dispersion forces. VASP gives the energies, forces and stresses, and our own optimiser moves the atoms and the cell, with the stress corrected for the finite cutoff.", "caveats": ["Spin–orbit coupling, which is left out, may narrow this gap. In our tests on 266 insulators with bismuth, pooled over methods from PBE and r²SCAN to hybrids and G₀W₀, it took 0.45 eV off the gap in the median, and up to 1.7."]}, "values": {"volume_Å3_per_atom": 19.92, "density_g_per_cm3": 7.57, "formation_energy_eV_per_atom": -1.225, "band_gap_eV": 2.43, "least_direct_gap_eV": 2.51, "magnetic_order": "none"}, "structure": {"cell": {"a": 19.749, "b": 5.798, "c": 5.823, "beta": 107.1}, "sites": [["Bi", "4e", 0, 0.7008, 0.25], ["Bi", "8f", 0.1444, 0.2012, 0.4472], ["O", "8f", 0.0655, 0.4314, 0.4911], ["O", "8f", 0.0908, 0.0404, 0.1116], ["Cl", "4c", 0.25, 0.25, 0]], "relaxed_in": "PBE", "starting_structure": "a measured one from the Crystallography Open Database", "before_relaxation": {"space_group": "C2/c", "cell": {"a": 19.281, "b": 5.648, "c": 5.695, "beta": 105.65}, "sites": [["Bi", "4e", 0, 0.7075, 0.25], ["Bi", "8f", 0.1466, 0.2078, 0.4332], ["O", "8f", 0.0651, 0.4337, 0.4794], ["O", "8f", 0.0931, 0.0381, 0.1074], ["Cl", "4c", 0.25, 0.25, 0]]}}, "measured": ["Measured at an unlisted temperature: a = 19.281 Å, b = 5.648 Å, c = 5.695 Å and β = 105.65° (Zeitschrift für Kristallographie - New Crystal Structures 213, 695, 1998; COD 8101670). The relaxed volume is 6.7% larger. In the measured cell, the relaxed fractional coordinates put every atom within 0.11 Å of its measured place."], "notes_on_the_results": {"notes": ["Relaxed Bi₃O₄Cl: space group C2/c, 16 atoms in the primitive cell, 19.92 Å³ per atom, 7.57 g/cm³", "Neighbours: Bi1 has 8 O (4 at 2.24 to 2.38 and 4 at 2.77 to 2.93 Å). Bi2 has 3 O (1 at 2.12 and 2 at 2.14 Å), 4 Cl (2 at 3.29 to 3.30 and 2 at 3.77 to 3.80 Å) and 3 Bi (2 at 3.73 and 1 at 3.81 Å) [1 more O at 3.40 Å]. O1 has 3 Bi (1 at 2.12, 1 at 2.24 and 1 at 2.38 Å). O2 has 4 Bi (2 at 2.14, 1 at 2.77 and 1 at 2.93 Å, the nearest two 121° apart). Cl has 8 Bi (4 at 3.29 to 3.30 and 4 at 3.77 to 3.80 Å).", "Formation energy: −1.225 eV per atom, from rhombohedral Bi (space group R-3m), O₂ molecules and Cl₂ molecules.", "Magnetism: no moments survive from a start with parallel spins.", "Band gap (PBE): 2.43 eV, indirect, from the zone-boundary point k = (0.5, 0.5, 0) to the zone-boundary point k = (1, 0, 0). The least direct gap is 2.51 eV, at the zone-boundary point k = (1, 0, 0). Spin–orbit coupling, which is left out, may narrow this gap. In our tests on 266 insulators with bismuth, pooled over methods from PBE and r²SCAN to hybrids and G₀W₀, it took 0.45 eV off the gap in the median, and up to 1.7. Here k is in the reciprocal axes of the conventional cell."]}, "run_times": {"this_calculation": ["VASP, PBE single point (16 atoms, 20 k-points, spin-polarised, light settings): 47 s on 32 vCPUs (Intel Xeon).", "The learned potential PET-OMat, finite-difference Hessian to precondition DFT's relaxation, 2 runs (16 atoms): 8 to 9 s each on 4 vCPUs.", "VASP, PBE relaxation, 2 runs (16 atoms): 2.4 min (64 k-points, 3 steps) and 2.8 min (20 k-points, 5 steps) on 32 vCPUs (Intel Xeon).", "VASP, PBE single point with band energies (16 atoms, 32 k-points, bands at 119 k-points): 3.7 min on 32 vCPUs (Intel Xeon).", "Together these used 5.1 vCPU-hours."]}}